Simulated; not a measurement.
{"formula": "Ca2BN2Cl", "space_group": "Pnma", "property": "refractive index and optical absorption", "method": {"name": "r²SCAN by independent particles, moved to HSE06's gap, without excitons, local fields, phonons or spin–orbit coupling", "program": "dft", "known_error": "In our tests on 54 crystals with direct gaps over 1.2 eV, it missed the refractive index measured below the gap by 3% on average, while Abbe numbers were about a quarter too high, and absorption near the edge was often only half the measured."}, "notes": ["Local fields, which are strong in a molecule or a molecular ion, would lower the index most along its bonds, and can halve the birefringence.", "The onsets rest on HSE06's gap, which is too narrow in such halides, and leave out excitons, which lower a real edge and so take back part of that error. In our tests on five, that gap lay from 1.5 eV under the measured edge of absorption to 0.3 above it.", "The remaining notes are on the crystal's structure and ground state.", "The gap in r²SCAN is typically 20 to 30% too narrow, by our tests."], "values": {"refractive_index_at_long_wavelengths": 1.88, "electronic_permittivity": 3.53, "refractive_index_at_589_nm": 1.92, "refractive_index_at_589_nm_by_polarisation": {"along a": 1.88, "along b": 1.85, "along c": 2.02}, "birefringence_at_long_wavelengths": 0.153, "birefringence_at_589_nm": 0.172, "abbe_number": 30, "onset_of_direct_absorption_at_1_per_μm_eV": 5.13, "onset_above_band_gap_eV": 0.57, "onset_of_direct_absorption_at_10_per_μm_eV": 5.21, "direct_absorption_at_589_nm_per_μm": 0, "efficiency_of_an_ideal_solar_cell_0.5_μm_thick_by_direct_absorption_percent": 0.0}, "structure": {"cell": {"a": 11.639, "b": 3.889, "c": 8.989}, "sites": [["Ca", "4c", 0.0898, 0.25, 0.1091], ["Ca", "4c", 0.17, 0.25, 0.5502], ["B", "4c", 0.3346, 0.25, 0.3185], ["N", "4c", 0.2871, 0.25, 0.1837], ["N", "4c", 0.3775, 0.25, 0.4575], ["Cl", "4c", 0.4387, 0.25, 0.8471]], "relaxed_in": "r²SCAN", "starting_structure": "a measured one from the Crystallography Open Database"}, "ground_state": {"method": "r²SCAN", "program": "dft", "energy_above_hull_meV_per_atom": 0, "magnetic_order": "none"}, "notes_on_the_results": {"notes": ["Every transition is moved up by 0.67 eV, which makes the least direct gap 4.60 eV, as in HSE06. The band gap in HSE06 is 4.56 eV, and without phonons nothing is absorbed between the two.", "The transition across r²SCAN's least direct gap, at Γ, is forbidden or nearly so: its Kane energy 2|p|²/m is under 0.01 eV. The first transition at that point whose mean Kane energy is 1 eV or more lies 1.32 eV higher.", "Direct absorption that is under 1 per μm, but can still matter in a thick piece, begins at the least direct gap of 4.60 eV.", "The polarisations' onsets lie close together: their spread, from where one reaches 1 per μm to where all do, is 0.05 eV.", "Up to 12 eV, the mean ε₂, smoothed, has peaks of 3.1 at 5.6 eV and 5.1 at 8.3 eV."]}, "run_times": {"this_property": ["HSE06 single point with band energies (24 atoms, 20 k-points, bands at 7 k-points): 74 s on 16 vCPUs (Intel Xeon).", "r²SCAN single point with independent-particle optics, 2 runs (24 atoms, 48 k-points): 35 s (1 k-point for the optics, 85 empty bands) and 13 min (122 empty bands) on 4 vCPUs (AMD EPYC).", "Together these used 76 vCPU-minutes."]}}